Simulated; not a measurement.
{"formula": "UCo5", "space_group": "R-3m", "property": "electric field gradients and quadrupole couplings", "method": {"name": "r²SCAN", "program": "dft", "known_error": "In our tests on 74 crystals, none a known magnet or with a U, 83 quadrupole couplings lay typically 10% from the measured ones, but small ones can be far off, and in four salts with nearly degenerate d orbitals Fe's Mössbauer splittings were mostly 1.6 to 3 times too large."}, "notes": ["The gradients are for atoms at rest. Vzz is the tensor's principal value of largest size. A coupling is the size of eQVzz/h, for the isotope's tabulated quadrupole moment Q (Stone, IAEA, INDC(NDS)-0833, 2021). A site's number counts its element's sites in the structure's order.", "Spin–orbit coupling is left out, which can move the gradients at and beside U. In our tests it moved some heavy elements' by next to nothing, and Bi's in Bi₂Se₃ by over half.", "The gradients are those of the magnetic state, whose order, uneven filling of the orbitals or slight distortion can give a site a gradient or an asymmetry that the structure's symmetry forbids. Where it makes a site's atoms differ, the largest is given. An NQR line leaves out the hyperfine field of that order, which would split it.", "The remaining notes are on the crystal's structure and ground state.", "r²SCAN puts the magnetic metals Cr, Fe and Co too low in energy beside many of their compounds, so one that has been made can seem unstable, most of all where that element is among its competing phases.", "A partly filled 5f shell has several states in r²SCAN, and a calculation can end in one that is up to 0.1 eV per atom above the lowest, with another gap and another ranking of the magnetic orders. In our tests, r²SCAN's volumes for metals with moments on uranium ran from 4% too small to 7% too large.", "DFT can miss strong correlation in the 5f bands of uranium, so the real states at the Fermi level may be quite different.", "r²SCAN can give a metal moments that are too large, or that the real one lacks, and can choose the wrong order."], "caution": "The crystal's structure or ground state is in some doubt; see the notes after the results.", "structure": {"cell": {"a": 4.747, "c": 36.324}, "sites": [["U", "3a", 0, 0, 0], ["U", "6c", 0, 0, 0.1006], ["Co", "6c", 0, 0, 0.2207], ["Co", "6c", 0, 0, 0.3337], ["Co", "6c", 0, 0, 0.4656], ["Co", "9d", 0.5, 0, 0.5], ["Co", "18h", 0.1647, 0.8353, 0.3902]], "relaxed_in": "r²SCAN", "starting_structure": "a calculated one from the Materials Project"}, "values": {"sites": {"U1": {"Vzz_1e21_V_per_m2": null}, "U2": {"Vzz_1e21_V_per_m2": null}, "Co1": {"Vzz_1e21_V_per_m2": -3.86, "asymmetry": 0.0, "Vzz_axis": "along c", "isotope": "59Co", "quadrupole_coupling_size_MHz": 39.2, "highest_NQR_line_MHz": 8.41}, "Co2": {"Vzz_1e21_V_per_m2": -4.38, "asymmetry": 0.0, "Vzz_axis": "along c", "isotope": "59Co", "quadrupole_coupling_size_MHz": 44.5, "highest_NQR_line_MHz": 9.53}, "Co3": {"Vzz_1e21_V_per_m2": 1.83, "asymmetry": 0.0, "Vzz_axis": "along c (towards a neighbouring Co)", "isotope": "59Co", "quadrupole_coupling_size_MHz": 18.6, "highest_NQR_line_MHz": 3.98}, "Co4": {"Vzz_1e21_V_per_m2": -6.48, "asymmetry": 0.29, "Vzz_axis": "at 31° to its shortest bond (to Co)", "isotope": "59Co", "quadrupole_coupling_size_MHz": 65.8, "highest_NQR_line_MHz": 14.0}, "Co5": {"Vzz_1e21_V_per_m2": -4.67, "asymmetry": 0.15, "Vzz_axis": "at 37° to its shortest bond (to Co)", "isotope": "59Co", "quadrupole_coupling_size_MHz": 47.4, "highest_NQR_line_MHz": 10.1}}}, "ground_state": {"method": "r²SCAN", "program": "dft", "energy_above_hull_meV_per_atom": 35, "magnetic_order": "ferrimagnetic"}, "notes_on_the_results": {"notes": ["In 10²¹ V/m², Vzz comes out as −3.76 (asymmetry 0.00) at U1 and +11.0 (asymmetry 0.00) at U2. That isn't given as a value, since the f shell may be partly filled, and this calculation can't be relied on for which of its orbitals are filled.", "By Löwdin's projections, Co2's d orbitals hold 7.80 electrons, and dxy + dx²−y² − (dxz + dyz)/2 − dz² is +0.05, with z along the axis of Vzz; Co4's d orbitals hold 7.75 electrons, and dxy + dx²−y² − (dxz + dyz)/2 − dz² is −0.02, with z along the axis of Vzz; Co5's d orbitals hold 7.75 electrons, and dxy + dx²−y² − (dxz + dyz)/2 − dz² is +0.07, with z along the axis of Vzz. These counts move charge from anions to cations, so they compare only between sites with like neighbours, and to about 0.03 electron. A positive imbalance makes Vzz more positive, but uneven p orbitals, which aren't counted, often outweigh it.", "The remaining notes are on the crystal's structure and ground state.", "Learned potentials relaxed some other structures of this formula and put them higher, and DFT didn't calculate them, so one may still be lower.", "The ground state's moments on uranium are the spins alone, without the orbital moments that spin–orbit coupling brings. The real moments on uranium, and their order, may be quite different, and in many such metals they vanish."]}, "run_times": {"this_property": ["r²SCAN single point with electric field gradients, 2 runs (18 atoms, spin-polarised): 89 s (432 k-points) and 2.8 min (968 k-points) on 16 vCPUs (AMD EPYC).", "r²SCAN single point (18 atoms, 432 k-points, spin-polarised): 1.8 min on 16 vCPUs (AMD EPYC).", "Together these used 97 vCPU-minutes."]}}